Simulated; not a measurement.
{"formula": "Mg2Pd5Pt5", "space_group": "C2/m", "property": "orbital make-up of the electronic states", "method": {"name": "r²SCAN, with Löwdin's projections of the states", "program": "our DFT code", "known_error": "In our tests on 61 crystals, our DFT code and VASP agreed within 0.05 eV on a centre and 1 point on a share nine times in ten, but another choice of orbitals often changes a share by 10 to 60% of itself, and typically moves a centre by 0.1 eV, or by 0.3 for an early metal's d and 0.7 for a metal's p."}, "notes": ["Our DFT code projects the states on free atoms' orbitals, made orthogonal by Löwdin's method, and our own script averages over energy, so counts and shares are approximate.", "A shell's centre is the mean energy of the middle 80% of its filled states, over all its element's atoms, and its marks are the means around their 10% and 90% points. Its count includes its share of the bonds, so a formally empty shell has one too.", "Energies are from the Fermi level, and states are counted down to −12 eV. A shell may have gaps between its marks, so its centre is a mean and needn't be a level. Weight in a distant band can pull a mark far out, and the centre too.", "Densities of states are of both spins, and are converged to about 5%, except beside narrow peaks and in dips. Those at the Fermi level are averaged over about 0.1 eV, so beside a steep edge they take in its tail.", "The rest of the states lies in shells that aren't named, such as most elements' outer s, or in no orbital, as between the atoms. Most metals' empty p shells aren't projected on, so their neighbours' counts and shares take in part of that weight.", "These states are calculated without spin–orbit coupling, which would split Pt 5d."], "values": {"filled_shells": {"Pd 4d": {"electrons_per_atom": 9.3, "centre_eV": -2.75, "lower_mark_eV": -5.0, "upper_mark_eV": -0.7}, "Pt 5d": {"electrons_per_atom": 9.1, "centre_eV": -2.98, "lower_mark_eV": -5.2, "upper_mark_eV": -0.6}}, "states_at_the_fermi_level_per_eV_per_atom": 0.97, "mean_states_per_eV_per_atom_in_ranges_from_the_fermi_level": {"−1.5 to 0 eV": 1.34, "−0.3 to 0 eV": 1.18, "0 to 0.3 eV": 0.77, "0 to 1.5 eV": 0.39}, "shares_at_the_fermi_level_percent": {"Pt 5d": 49, "Pd 4d": 41, "the rest": 10}, "states_at_the_fermi_level_per_eV_per_atom_of_its_element": {"Pd 4d": 0.94, "Pt 5d": 1.15}}, "structure": {"cell": {"a": 11.747, "b": 3.933, "c": 8.761, "beta": 116.11}, "sites": [["Mg", "4i", 0.1578, 0, 0.4999], ["Pd", "2a", 0, 0, 0], ["Pd", "4i", 0.0833, 0, 0.7508], ["Pd", "4i", 0.2486, 0, 0.2549], ["Pt", "2d", 0, 0.5, 0.5], ["Pt", "4i", 0.3333, 0, 0.9997], ["Pt", "4i", 0.4123, 0, 0.7439]], "relaxed_in": "r²SCAN", "starting_structure": "a calculated one from the Alexandria database"}, "ground_state": {"method": "r²SCAN", "program": "our DFT code", "energy_above_hull_meV_per_atom": 63, "magnetic_order": "none"}, "notes_on_the_results": {"notes": ["Within 1.5 eV of the Fermi level the density of states, per eV and atom and averaged over about 0.1 eV, is highest (1.64) at −1.20 eV. Within 1.5 eV of the Fermi level it is lowest (0.25) at +0.85 eV."]}, "run_times": {"this_property": ["Our DFT code, r²SCAN single point with density of states (12 atoms, 10×10×10 k-mesh, 19×19×19 k-mesh for the density of states): 5.5 min on 16 vCPUs (Intel Xeon)."]}}